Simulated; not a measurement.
{"formula": "Cs2Sn2Ge2O7", "space_group": "P-3m1", "property": "spin–orbit splittings at the band edges", "method": {"name": "r²SCAN with spin–orbit coupling", "program": "dft", "known_error": "In our tests on 11 semiconductors with no atom heavier than tellurium, r²SCAN's split-off energies were typically 5% under the measured ones (in Carrier and Wei, arXiv:cond-mat/0403409), while its gaps are usually too narrow, and its spin splittings have had only one test against measurement (Sakano et al., arXiv:1205.3005)."}, "notes": ["The bands, and so the gap, were made self-consistent with spin–orbit coupling, with no atom moved.", "The crystal has an inversion, which with time reversal keeps every level twofold, so no band's spins are split.", "Coordinates of k are in the reciprocal axes of the conventional cell.", "The remaining notes are on the crystal's structure and ground state.", "The gap in r²SCAN is typically 20 to 30% too narrow, by our tests."], "structure": {"cell": {"a": 5.809, "c": 8.692}, "sites": [["Cs", "2d", "1/3", "2/3", 0.4029], ["Sn", "2d", "1/3", "2/3", 0.8761], ["Ge", "2c", 0, 0, 0.2014], ["O", "1a", 0, 0, 0], ["O", "6i", 0.1649, 0.8351, 0.7335]], "relaxed_in": "r²SCAN", "starting_structure": "a guess, made by putting other elements into another crystal's structure, and relaxing or resizing it with learned potentials"}, "values": {"r²SCAN_gap_without_the_coupling_eV": 3.17, "r²SCAN_gap_with_the_coupling_eV": 3.16, "valence_top_at": "near k = (0.1, 0.08, 0)", "conduction_bottom_at": "K", "valence_spin_splitting_meV": 0, "valence_spin_splitting_coefficient_α_eV_Å": 0, "conduction_spin_splitting_meV": 0, "conduction_spin_splitting_coefficient_α_eV_Å": 0}, "ground_state": {"method": "r²SCAN", "program": "dft", "energy_above_hull_meV_per_atom": 0, "magnetic_order": "none"}, "notes_on_the_results": {"notes": ["Without the coupling, neither edge is a threefold level that lies clear of the other bands, so no split-off energy is given."]}, "run_times": {"this_property": ["r²SCAN+SOC single point with band energies (13 atoms, 48 k-points, with a search for the band edges over many further k-points): 6 s on 16 vCPUs (AMD EPYC)."]}}